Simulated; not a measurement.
{"formula": "Ca2SnSe3", "space_group": "Immm", "property": "surface energy and band edges", "of": {"face": "(0 1 1)", "termination": "half a plane of Sn, with Se at 0.92 Å beneath it as cut"}, "method": {"name": "r²SCAN+rVV10 on a slab, with HSE06 for the band edges that are marked so", "program": "dft", "known_error": "In our tests on ten faces, ionisation energies were on average 0.4 eV off in HSE06 and 0.8 in r²SCAN, and up to 1.1 and 1.7 too low (MgO), and seven faces' affinities 0.3 and 0.4 eV off on average, and up to 0.9 and 1.2; the surface energy is untested."}, "notes": ["The cut leaves half of one plane on each side, and a face that ends in a whole plane can have very different values.", "The cut breaks 10.2 Sn–Se (2.97 to 3.02 Å) and 6.8 Ca–Se (2.97 Å) bonds per nm², for the two new faces together.", "The slab is bare and stoichiometric. A learned potential (PET-OMat) chose its cut and starting positions, from which r²SCAN+rVV10 relaxed it, with its middle held. A reconstruction may have been missed.", "The values leave out spin–orbit coupling.", "The remaining notes are on the crystal's structure and ground state.", "The gap in r²SCAN+rVV10 is typically 20 to 30% too narrow, by our tests."], "values": {"surface_energy_J_per_m2": 0.52, "ionisation_energy_eV": 4.51, "electron_affinity_eV": 3.07, "ionisation_energy_hse06_eV": 4.62, "electron_affinity_hse06_eV": 2.94, "gap_at_face_eV": 1.44, "tensile_surface_stress_averaged_over_directions_N_per_m": 0.4, "outer_atoms_move_out_from_slab_middle_A": {"Sn": -0.16}}, "structure": {"cell": {"a": 4.2, "b": 5.942, "c": 12.692}, "sites": [["Ca", "4i", 0, 0, 0.3346], ["Sn", "2a", 0, 0, 0], ["Se", "2d", 0.5, 0, 0.5], ["Se", "4j", 0.5, 0, 0.1707]], "relaxed_in": "r²SCAN+rVV10", "starting_structure": "a calculated one from the Alexandria database", "slab": {"atoms": 48, "thickness_A": 21.5, "surface_cell": {"a": 7.32, "b": 8.4, "gamma": 106.7}}}, "ground_state": {"method": "r²SCAN+rVV10", "program": "dft", "energy_above_hull_meV_per_atom": 39, "magnetic_order": "none"}, "run_times": {"this_property": ["The learned potential PET-OMat, first guess at the structure, which DFT may not use (6 atoms): 8 s on 4 vCPUs (Intel Xeon).", "The learned potential PET-OMat, screening and relaxations of candidate slabs, 3 runs (at most 128 atoms): from 25 s (1 face) to 2.6 min (14 faces) on 16 vCPUs, summing to 3.5 min.", "r²SCAN+rVV10 relaxation in a fixed cell, 6 runs (cell with vacuum): from 17 s (24 atoms, 6 k-points, 5 steps) to 45 s (48 atoms, 6 k-points, 5 steps) on 16 vCPUs (AMD EPYC), summing to 2.7 min.", "r²SCAN+rVV10 single point, 7 runs (cell with vacuum): from 10 s (30 atoms, 9 k-points) to 52 s (36 atoms, 12 k-points) on 16 vCPUs, summing to 3.6 min.", "r²SCAN+rVV10 single point, 5 runs: from 9 s (6 atoms, 144 k-points) to 39 s (24 atoms, 12 k-points, cell with vacuum) on 4 vCPUs, summing to 1.8 min.", "r²SCAN+rVV10 single point with band energies, 3 runs (cell with vacuum): from 45 s (36 atoms, 12 k-points, bands at 22 k-points) to 2.4 min (48 atoms, 9 k-points, bands at 20 k-points) on 16 vCPUs, summing to 4.0 min.", "r²SCAN+rVV10 single point with band energies, 2 runs (6 atoms, bands at 1 k-point): 9 s (48 k-points) and 11 s (135 k-points) on 4 vCPUs (Intel Xeon).", "HSE06 single point with band energies (6 atoms, 135 k-points, bands at 6 k-points): 27 s on 16 vCPUs (AMD EPYC).", "HSE06 single point, 3 runs (cell with vacuum): from 63 s (24 atoms, 6 k-points) to 78 s (30 atoms, 9 k-points) on 16 vCPUs, summing to 3.5 min.", "Together these used 4.9 vCPU-hours.", "These runs were for 3 cuts of its faces together."]}}